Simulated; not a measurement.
{"formula": "Ba3Rh4Si16", "space_group": "I4/mmm", "property": "relaxed structure and formation energy", "method": {"name": "r²SCAN", "program": "dft", "known_error": "On alloys and other crystals with few anions or none in our tests, it missed measured formation enthalpies by 0.05 eV per atom and volumes by 1.5% on average. Its competing phases and elements may have used any of our builds. Put on one zero, their energies agreed within 0.13 meV per atom in nine of ten, but about one magnetic run in fifty ended in another state."}, "notes": ["A learned potential took the relaxation's first steps, and DFT finished it. No distortion of lower symmetry was looked for, except any that an order of spins or orbitals brings, so the crystal may be unstable against one.", "The hull is built from a list of measured and predicted phases of these elements, in the same method. Most of those were relaxed by a learned potential and then loosely by DFT, which in a few left the potential's cell as it was.", "In our tests the cohesive energies of 22 transition metals missed by 0.4 eV per atom on average, and a compound carries its elements' errors in proportion.", "The states at the Fermi level are averaged over about 0.1 eV.", "A label such as Ba1 counts that element's sites, in the structure's order.", "The formation energy is relative to bcc Ba, fcc Rh and diamond Si.", "Our list of phases has no other structure of this formula, so none was compared."], "structure": {"cell": {"a": 6.271, "c": 21.743}, "sites": [["Ba", "2a", 0, 0, 0], ["Ba", "4d", 0, 0.5, 0.25], ["Rh", "8g", 0, 0.5, 0.089], ["Si", "4e", 0, 0, 0.1964], ["Si", "4e", 0, 0, 0.3096], ["Si", "8j", 0.2293, 0.5, 0], ["Si", "16m", 0.2575, 0.2575, 0.3678]], "relaxed_in": "r²SCAN", "before_relaxation": {"source": "a guess, made by putting other elements into another crystal's structure, and relaxing or resizing it with learned potentials", "space_group": "I4/mmm", "cell": {"a": 6.164, "c": 22.297}, "sites": [["Ba", "2a", 0, 0, 0], ["Ba", "4d", 0, 0.5, 0.25], ["Rh", "8g", 0, 0.5, 0.0898], ["Si", "4e", 0, 0, 0.1939], ["Si", "4e", 0, 0, 0.3038], ["Si", "8j", 0.2201, 0.5, 0], ["Si", "16m", 0.2472, 0.2472, 0.3662]]}}, "values": {"formation_energy_eV_per_atom": -0.382, "energy_above_hull_meV_per_atom": 96, "cohesive_energy_eV_per_atom": 4.84, "band_gap_eV": 0.0, "states_at_fermi_level_per_eV_per_atom": 0.43, "unenhanced_sommerfeld_coefficient_mJ_per_K2_per_mol_of_atoms": 1.01, "density_g_per_cm3": 4.94, "volume_Å3_per_atom": 18.59, "magnetic_order": "none", "dimensions_of_bonding": 3, "is_polar": false, "nearest_neighbours_Å": {"Si–Si": 2.4, "Rh–Si": 2.41, "Ba–Si": 3.34}, "neighbours": {"Ba1": "16 Si (8 at 3.45 and 8 at 3.59 Å) and 8 Rh at 3.68 Å [2 more Si at 4.27 Å]", "Ba2": "16 Si (4 at 3.34 and 12 at 3.39 Å) and 2 Rh at 3.50 Å", "Rh": "6 Si at 2.41 Å and 3 Ba (1 at 3.50 and 2 at 3.68 Å)", "Si1": "5 Si (1 at 2.46 and 4 at 2.56 Å) and 4 Ba at 3.34 Å", "Si2": "5 Si (1 at 2.46 and 4 at 2.61 Å) and 4 Ba at 3.39 Å", "Si3": "3 Si (2 at 2.40 and 1 at 2.88 Å), 2 Rh at 2.41 Å and 2 Ba at 3.45 Å [5 more Si at 3.30 to 3.39 Å]", "Si4": "2 Rh at 2.41 Å, 2 Si at 2.56 and 2.61 Å and 3 Ba (2 at 3.39 and 1 at 3.59 Å) [6 more Si at 3.04 to 3.30 Å]"}, "shortest_distances_of_other_pairs_Å": {"Rh–Rh": 3.87}, "lowest_mixture_of_other_formulas": [{"formula": "Rh3Si4", "space_group": "Pnma", "share_of_atoms": 0.406, "formation_energy_eV_per_atom": -0.739, "structure_is_from": "the Materials Project"}, {"formula": "BaSi2", "space_group": "Pnma", "share_of_atoms": 0.391, "formation_energy_eV_per_atom": -0.456, "structure_is_from": "the Materials Project"}, {"formula": "Si", "share_of_atoms": 0.203}], "energy_above_that_mixture_meV_per_atom": 96}, "notes_on_the_results": {"notes": ["No moments survive from a start with parallel spins."]}, "run_times": {"relaxation_and_ground_state": ["The learned potential PET-MAD, first guess at the structure, which DFT may not use (23 atoms): 14 s on 4 vCPUs (AMD EPYC).", "r²SCAN single point, 2 runs (23 atoms): 11 s (72 k-points, light settings) and 17 s (25 k-points, spin-polarised) on 4 vCPUs (AMD EPYC).", "r²SCAN single point, 2 runs (23 atoms): 10 s (243 k-points) and 11 s (72 k-points, spin-polarised, light settings) on 16 vCPUs (AMD EPYC).", "r²SCAN relaxation, 2 runs (23 atoms): 15 s (100 k-points, 7 steps) and 17 s (243 k-points, 5 steps) on 16 vCPUs (AMD EPYC).", "r²SCAN single point with band energies (23 atoms, 100 k-points, bands at 60 k-points): 21 s on 16 vCPUs (AMD EPYC).", "Together these used 23 vCPU-minutes."]}}